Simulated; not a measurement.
{"formula": "AgCr(SO4)2", "space_group": "C2/m", "property": "infrared spectrum", "method": {"name": "r²SCAN+U (U = 1 eV on Cr), from the harmonic vibrations at Γ and the Born charges, with those charges from Berry phases, and with the electronic permittivity in HSE06", "program": "dft", "known_error": "In our tests of r²SCAN on 200 measured infrared and Raman lines of 41 crystals, half of the frequencies were within 1.6% and nine in ten within 7%, soft ones worst, but no intensity was compared with a measurement; none of those tests was on a magnet."}, "notes": ["In our tests HSE06's electronic permittivity was 5% below the measured one in MnO, and 7 to 25% below PBEsol+U's in four oxides.", "By symmetry, the optical modes are 9Ag + 6Bg, seen in Raman spectra alone; and 7Au + 11Bu, seen in infrared spectra alone.", "Only a few kinds of bond are examined in naming a mode's motion, so it may also stretch others.", "The magnetic order has less symmetry than the atoms, and the modes are averaged over its domains, so any splitting that it causes is left out.", "The lines are at their harmonic, transverse frequencies. Stability away from Γ wasn't calculated. Intensities are areas, averaged over directions and for a mole of the formula as it's written. A relative one has the largest as 100, and is null where symmetry forbids the line. Brackets give the direction of the field that is absorbed. Only the main shares of the kinetic energy are given.", "The remaining notes are on the crystal's structure and ground state.", "In our tests on oxides, the gap in r²SCAN with a U missed measured ones by 0.5 eV on average, and was about as often too wide as too narrow.", "r²SCAN+U can choose the wrong magnetic order, or give one to a crystal that really has none."], "structure": {"cell": {"a": 7.998, "b": 5.16, "c": 7.249, "beta": 91.18}, "sites": [["Ag", "2a", 0, 0, 0], ["Cr", "2c", 0, 0, 0.5], ["S", "4i", 0.3597, 0, 0.7135], ["O", "4i", 0.2401, 0, 0.5556], ["O", "4i", 0.2852, 0, 0.893], ["O", "8j", 0.0305, 0.2657, 0.3044]], "relaxed_in": "r²SCAN+U (U = 1 eV on Cr)", "starting_structure": "a calculated one from the Materials Project"}, "values": {"infrared_active_lines": 18, "strongest_line_cm-1": 972, "its_intensity_km_per_mol": 3274, "total_intensity_km_per_mol": 9866, "highest_polar_longitudinal_frequency_cm-1": 1285, "lines": [{"frequency_cm-1": 45, "symmetry": "Au (∥ b)", "relative_intensity": 0, "raman_active": false, "kinetic_energy": "Ag 68%, O 19%"}, {"frequency_cm-1": 69, "symmetry": "Bg", "relative_intensity": null, "raman_active": true, "kinetic_energy": "O 100%", "motion": "turns SO₄ groups"}, {"frequency_cm-1": 77, "symmetry": "Bu (⊥ b)", "relative_intensity": 0, "raman_active": false, "kinetic_energy": "Ag 68%, O 16%"}, {"frequency_cm-1": 112, "symmetry": "Bu (⊥ b)", "relative_intensity": 2, "raman_active": false, "kinetic_energy": "Ag 62%, O 26%"}, {"frequency_cm-1": 122, "symmetry": "Au (∥ b)", "relative_intensity": 0, "raman_active": false, "kinetic_energy": "O 96%", "motion": "turns SO₄ groups"}, {"frequency_cm-1": 142, "symmetry": "Ag", "relative_intensity": null, "raman_active": true, "kinetic_energy": "O 78%, S 22%", "motion": "shifts SO₄ groups"}, {"frequency_cm-1": 193, "symmetry": "Ag", "relative_intensity": null, "raman_active": true, "kinetic_energy": "O 69%, S 31%", "motion": "shifts SO₄ groups"}, {"frequency_cm-1": 198, "symmetry": "Bg", "relative_intensity": null, "raman_active": true, "kinetic_energy": "O 72%, S 28%", "motion": "shifts SO₄ groups"}, {"frequency_cm-1": 204, "symmetry": "Bu (⊥ b)", "relative_intensity": 2, "raman_active": false, "kinetic_energy": "O 75%", "motion": "turns SO₄ groups"}, {"frequency_cm-1": 212, "symmetry": "Au (∥ b)", "relative_intensity": 0, "raman_active": false, "kinetic_energy": "O 96%", "motion": "turns SO₄ groups"}, {"frequency_cm-1": 268, "symmetry": "Bg", "relative_intensity": null, "raman_active": true, "kinetic_energy": "O 100%", "motion": "turns SO₄ groups"}, {"frequency_cm-1": 309, "symmetry": "Au (∥ b)", "relative_intensity": 22, "raman_active": false, "kinetic_energy": "Cr 63%, O 37%"}, {"frequency_cm-1": 327, "symmetry": "Ag", "relative_intensity": null, "raman_active": true, "kinetic_energy": "O 85%, S 15%", "motion": "turns SO₄ groups"}, {"frequency_cm-1": 328, "symmetry": "Bu (⊥ b)", "relative_intensity": 10, "raman_active": false, "kinetic_energy": "Cr 67%, O 27%"}, {"frequency_cm-1": 431, "symmetry": "Bu (⊥ b)", "relative_intensity": 8, "raman_active": false, "kinetic_energy": "Cr 62%, O 32%", "motion": "stretches Cr–O"}, {"frequency_cm-1": 437, "symmetry": "Ag", "relative_intensity": null, "raman_active": true, "kinetic_energy": "O 99%", "motion": "bends SO₄ groups"}, {"frequency_cm-1": 445, "symmetry": "Bu (⊥ b)", "relative_intensity": 4, "raman_active": false, "kinetic_energy": "O 91%", "motion": "bends SO₄ groups"}, {"frequency_cm-1": 480, "symmetry": "Au (∥ b)", "relative_intensity": 3, "raman_active": false, "kinetic_energy": "O 97%", "motion": "bends SO₄ groups"}, {"frequency_cm-1": 490, "symmetry": "Bg", "relative_intensity": null, "raman_active": true, "kinetic_energy": "O 100%", "motion": "bends SO₄ groups"}, {"frequency_cm-1": 576, "symmetry": "Bu (⊥ b)", "relative_intensity": 5, "raman_active": false, "kinetic_energy": "O 75%, S 25%", "motion": "bends SO₄ groups"}, {"frequency_cm-1": 585, "symmetry": "Bg", "relative_intensity": null, "raman_active": true, "kinetic_energy": "O 68%, S 32%", "motion": "bends SO₄ groups"}, {"frequency_cm-1": 585, "symmetry": "Ag", "relative_intensity": null, "raman_active": true, "kinetic_energy": "O 74%, S 26%", "motion": "bends SO₄ groups"}, {"frequency_cm-1": 601, "symmetry": "Au (∥ b)", "relative_intensity": 0, "raman_active": false, "kinetic_energy": "O 63%, S 30%", "motion": "bends SO₄ groups"}, {"frequency_cm-1": 677, "symmetry": "Ag", "relative_intensity": null, "raman_active": true, "kinetic_energy": "O 79%, S 21%", "motion": "bends SO₄ groups"}, {"frequency_cm-1": 681, "symmetry": "Bu (⊥ b)", "relative_intensity": 7, "raman_active": false, "kinetic_energy": "O 70%, S 24%", "motion": "bends SO₄ groups"}, {"frequency_cm-1": 972, "symmetry": "Au (∥ b)", "relative_intensity": 100, "raman_active": false, "kinetic_energy": "O 56%, S 43%", "motion": "stretches S–O antisymmetrically"}, {"frequency_cm-1": 986, "symmetry": "Bu (⊥ b)", "relative_intensity": 27, "raman_active": false, "kinetic_energy": "O 85%", "motion": "stretches S–O"}, {"frequency_cm-1": 990, "symmetry": "Bg", "relative_intensity": null, "raman_active": true, "kinetic_energy": "O 61%, S 39%", "motion": "stretches S–O antisymmetrically"}, {"frequency_cm-1": 1006, "symmetry": "Ag", "relative_intensity": null, "raman_active": true, "kinetic_energy": "O 90%", "motion": "stretches S–O"}, {"frequency_cm-1": 1062, "symmetry": "Bu (⊥ b)", "relative_intensity": 66, "raman_active": false, "kinetic_energy": "O 72%, S 28%", "motion": "stretches S–O"}, {"frequency_cm-1": 1085, "symmetry": "Ag", "relative_intensity": null, "raman_active": true, "kinetic_energy": "O 71%, S 29%", "motion": "stretches S–O antisymmetrically"}, {"frequency_cm-1": 1211, "symmetry": "Bu (⊥ b)", "relative_intensity": 44, "raman_active": false, "kinetic_energy": "O 59%, S 41%", "motion": "stretches S–O antisymmetrically"}, {"frequency_cm-1": 1276, "symmetry": "Ag", "relative_intensity": null, "raman_active": true, "kinetic_energy": "O 56%, S 44%", "motion": "stretches S–O antisymmetrically"}]}, "ground_state": {"method": "r²SCAN+U", "program": "dft", "energy_above_hull_meV_per_atom": 0, "magnetic_order": "antiferromagnetic"}, "notes_on_the_results": {"notes": ["The Born charges, as means over directions and each element's atoms, are 1.44 for Ag, 3.57 for Cr, 4.23 for S and −1.68 for O. A line's dipole needn't follow from the mean Born charges, since their principal values run from −3.45 to −0.85 for O."]}, "run_times": {"this_property": ["r²SCAN+U finite-difference Γ-point phonons with their ground state (24 atoms, 60 k-points, spin-polarised): 10 min on 16 vCPUs (AMD EPYC).", "r²SCAN+U single point with Berry-phase polarisation, 37 runs (24 atoms, 96 k-points, spin-polarised): 13 to 85 s each on 16 vCPUs, summing to 20 min.", "HSE06 single point (24 atoms, 16 k-points, spin-polarised): 52 s on 16 vCPUs (Intel Xeon).", "HSE06 DFPT permittivity and Born charges with their ground state (24 atoms, 16 k-points, further k-points of its own for the field's response, spin-polarised): 4.1 min on 32 vCPUs (Intel Xeon).", "Together these used 10 vCPU-hours."]}}